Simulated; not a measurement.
{"formula": "Ag4Zn3In", "space_group": "Immm", "property": "orbital make-up of the electronic states", "method": {"name": "r²SCAN, with Löwdin's projections of the states", "program": "our DFT code", "known_error": "In our tests on 61 crystals, our DFT code and VASP agreed within 0.05 eV on a centre and 1 point on a share nine times in ten, but another choice of orbitals often changes a share by 10 to 60% of itself, and typically moves a centre by 0.1 eV, or by 0.3 for an early metal's d and 0.7 for a metal's p."}, "notes": ["Our DFT code projects the states on free atoms' orbitals, made orthogonal by Löwdin's method, and our own script averages over energy, so counts and shares are approximate.", "A shell's centre is the mean energy of the middle 80% of its filled states, over all its element's atoms, and its marks are the means around their 10% and 90% points. Its count includes its share of the bonds, so a formally empty shell has one too.", "In our tests against measurement (in arXiv:1505.05245 and arXiv:2007.11150), r²SCAN put the d states of Zn and Cd 1.6 to 3.2 eV too high.", "Energies are from the Fermi level, and states are counted down to −12 eV, or −17 for Zn 3d, In 5s and In 5p. A shell may have gaps between its marks, so its centre is a mean and needn't be a level. Weight in a distant band can pull a mark far out, and the centre too.", "Densities of states are of both spins, and are converged to about 5%, except beside narrow peaks and in dips. Those at the Fermi level are averaged over about 0.1 eV, so beside a steep edge they take in its tail.", "These states are calculated without spin–orbit coupling, which would split In 5p."], "caution": "Some of these results are doubtful; see the notes after them.", "values": {"filled_shells": {"Ag 4d": {"electrons_per_atom": 9.9, "centre_eV": -5.3, "lower_mark_eV": -6.6, "upper_mark_eV": -4.1}, "Zn 3d": {"electrons_per_atom": 10.0, "centre_eV": -7.89, "lower_mark_eV": -8.2, "upper_mark_eV": -7.1}, "In 5s": {"electrons_per_atom": 1.4, "centre_eV": -5.99, "lower_mark_eV": -9.4, "upper_mark_eV": -1.6}, "In 5p": {"electrons_per_atom": 2.9, "centre_eV": -3.72, "lower_mark_eV": -7.8, "upper_mark_eV": -0.7}}, "states_at_the_fermi_level_per_eV_per_atom": 0.21, "mean_states_per_eV_per_atom_in_ranges_from_the_fermi_level": {"−1.5 to 0 eV": 0.26, "−0.3 to 0 eV": 0.23, "0 to 0.3 eV": 0.22, "0 to 1.5 eV": 0.25}, "shares_at_the_fermi_level_percent": {"In 5p": 21, "Ag 4d": 8, "In 5s": 5, "Zn 3d": 1, "the rest": 65}, "states_at_the_fermi_level_per_eV_per_atom_of_its_element": {"Ag 4d": 0.032, "Zn 3d": 0.005, "In 5s": 0.09, "In 5p": 0.36}}, "structure": {"cell": {"a": 3.223, "b": 4.59, "c": 18.196}, "sites": [["Ag", "4i", 0, 0, 0.1184], ["Ag", "4i", 0, 0, 0.3568], ["Zn", "2b", 0, 0.5, 0.5], ["Zn", "4j", 0.5, 0, 0.2388], ["In", "2d", 0.5, 0, 0.5]], "relaxed_in": "r²SCAN", "starting_structure": "a calculated one from the Alexandria database"}, "ground_state": {"method": "r²SCAN", "program": "our DFT code", "energy_above_hull_meV_per_atom": 65, "magnetic_order": "none"}, "notes_on_the_results": {"notes": ["Within 1.5 eV of the Fermi level the density of states, per eV and atom and averaged over about 0.1 eV, is highest (0.30) at −1.10 eV. Within 1.5 eV of the Fermi level it is lowest (0.21) at +0.05 eV.", "The rest of the states lies in shells that aren't named, such as most elements' outer s, or in no orbital, as between the atoms. At the Fermi level it is so large that the named shells are a poor description. Most metals' empty p shells aren't projected on, so their neighbours' counts and shares take in part of that weight.", "The remaining notes are on the crystal's structure and ground state.", "The crystal's relaxation began in space group C2/m with 8 atoms in the primitive cell, and ended within 0.03 Å of the higher symmetry of space group Immm."]}, "run_times": {"this_property": ["Our DFT code, r²SCAN single point with density of states (8 atoms, 968 k-points, 6,615-point k-mesh for the density of states): 66 s on 16 vCPUs (AMD EPYC)."]}}